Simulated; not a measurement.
{"material": "amorphous SiO₂/largely crystalline HfO₂ with an oxide layer of 75% Ti and 25% Mg", "family": "dipole layers between amorphous silica and largely crystalline hafnia", "design": {"dopant": "Mg", "codopant": "Ti", "share": 75}, "added_cations_1e14_per_cm2": {"Mg": 1.81, "Ti": 5.44}, "method": "Learned potentials made this structure. NEP89 quenched the two films, and PET-MAD relaxed them, and then, with every mass set to 25 u, melted the middle of the stack at 5000 K, held it at 3200 K for 4.5 ps, cooled it to 1400 K in 9 ps and then to 100 K, and relaxed it. r²SCAN at 500 eV (PAW, Γ point, dipole correction) then relaxed it for up to 12 steps, towards 0.12 eV/Å. Atoms tagged 0 stayed where the potentials put them, and those tagged 2 moved as one body. The undoped stacks' and crystalline oxides' values were calculated beforehand in the DFT code, with the same PAW files. A threshold shift is the vacuum step of a blank, which is the same stack with a layer of HfO₂, less this stack's.", "check_against_measurements": "This method missed its check: for six elements, differences between mean shifts were 0.32 V off, where 0.25 was allowed and predicting no change gives 0.44. That supports a large change's direction, and not its size. The other quantities are unchecked. Measured with Ti alone, in other stacks: about +0.25 V for 1 nm of its oxide (Maeng et al., Applied Physics Letters 96, 082905, 2010).", "limits": "There is no silicon channel, gate metal or fixed charge, and the layer was put at the interface by hand. The potentials have no explicit long-range electrostatics. PET-MAD's energies favour large dipoles more than r²SCAN's do, so it probably exaggerates differences between layers. The slab's free faces can set its gap. The melt's height is fixed by an assumed volume for each oxide, which the added thickness mostly repeats.", "note": "This is one small glass. Its step scatters from glass to glass by 0.6 to 1.2 V, depending on the layer, so only the mean of many is a prediction. A state's shares are as the DFT code divides it among the atoms, and another division would give other shares.", "zero_of_the_shifts": "The blank only adds HfO₂ to HfO₂, which should shift nothing, yet its vacuum step lies 0.26 ± 0.05 V from that of the stack with no layer, for an unknown cause. So the zero of these shifts is unsure by about that much, and those from the blank were mostly more negative than the measured ones. This layer's mean shift is negative from the blank and positive from the stack with no layer, so the calculation doesn't show which way it moves a threshold.", "threshold_shift_of_all_cells_V": {"mean": -0.209, "standard_error": 0.064, "cells": 125, "mean_from_the_stack_with_no_layer": 0.057}, "r2SCAN": {"vacuum_step_hafnia_less_silica_eV": -1.997, "slab_gap_eV": 3.118, "highest_filled_state_shares": {"O": 0.95, "Si": 0.04, "Hf": 0.01, "Ti": 0.0, "Mg": 0.0}, "lowest_empty_state_shares": {"O": 0.21, "Si": 0.01, "Hf": 0.01, "Ti": 0.77, "Mg": 0.0}, "threshold_shift_V": 0.852, "largest_force_left_eV_per_angstrom": 0.084, "dopants": {"Mg": {"effective_coordination_number": 4.25, "oxygen_bond_angstrom": 2.007, "share_of_its_oxygens_on_Si": 0.11, "share_of_its_oxygens_on_Hf": 0.89}, "Ti": {"effective_coordination_number": 4.16, "oxygen_bond_angstrom": 1.86, "share_of_its_oxygens_on_Si": 0.3, "share_of_its_oxygens_on_Hf": 0.5}}, "Si_O_Si_bridges": 41, "oxygens_on_one_Si": 14, "O_O_bonds": 0}, "structure_from_the_learned_potentials": {"cell_angstrom": [10.5, 10.5, 29.0], "elements": "O O O O O O O O O Si O O Si Si O Si Si Si O O O O O O O Si O O O O O Si O O O O O O O O O O Si Si Si O Si O O O Si O O O Si Si O O Si Si Si O Si O Si Si O O Si O Si Si O Hf O O Hf Hf Hf O O Hf Hf O O O O Hf O O O O Hf Hf Hf Hf Hf O O O O Hf Hf O O O Hf O Hf O O O Hf Hf O O Hf O O Hf O Hf O O O Hf Hf O O O O O O Hf O O O O O O O O O O O O O O O Ti Ti Ti Ti O O Mg O O O Mg O Ti O O O Ti", "tags": "0110111011010100010100100010011100100001110011011111110100010000010011112111221212211112112211111122211222221222112122222212122111112212221211111111111111111111111111", "positions_angstrom": [[2.528, 2.356, 7.941], [3.01, 8.024, 11.137], [9.19, 0.152, 10.784], [9.384, 2.866, 5.669], [3.026, 3.334, 11.606], [3.462, 2.483, 16.588], [9.31, 7.054, 14.76], [5.701, 1.542, 8.327], [5.226, 1.938, 10.76], [1.742, 7.886, 10.122], [9.777, 0.232, 5.938], [0.779, 6.719, 10.753], [1.121, 2.605, 8.715], [3.68, 3.511, 15.356], [4.651, 5.591, 5.399], [5.046, 5.304, 8.553], [5.757, 1.38, 6.714], [9.786, 9.442, 9.93], [10.267, 6.33, 7.754], [8.806, 1.882, 12.688], [6.161, 8.542, 8.056], [0.676, 4.146, 8.559], [5.144, 8.647, 13.22], [8.3, 8.687, 6.387], [2.06, 7.514, 8.539], [2.782, 2.344, 6.323], [3.118, 0.991, 10.255], [6.246, 7.569, 5.613], [6.214, 5.723, 7.521], [9.084, 8.039, 10.337], [0.888, 9.275, 10.151], [9.656, 6.621, 10.866], [2.756, 3.814, 5.635], [6.211, 10.37, 6.24], [7.664, 2.33, 10.385], [10.495, 1.789, 7.874], [9.468, 9.701, 8.393], [2.093, 6.323, 6.23], [4.251, 1.66, 6.101], [4.753, 9.782, 9.622], [0.978, 2.253, 10.249], [6.33, 8.265, 10.899], [6.706, 8.83, 6.559], [8.045, 3.649, 6.255], [4.679, 0.911, 9.656], [6.449, 3.784, 12.152], [3.29, 5.213, 6.218], [7.056, 5.785, 14.129], [1.404, 1.516, 12.599], [4.808, 6.782, 9.351], [2.398, 4.33, 12.736], [5.68, 4.235, 9.593], [6.788, 0.203, 11.865], [9.048, 6.396, 12.314], [1.117, 7.121, 7.268], [8.092, 1.138, 11.424], [1.428, 1.684, 5.674], [7.371, 4.934, 5.427], [9.78, 4.975, 8.52], [2.218, 1.932, 11.251], [6.162, 5.963, 5.916], [6.855, 2.518, 6.278], [9.676, 9.382, 6.822], [8.59, 4.231, 7.695], [10.389, 1.69, 6.242], [5.474, 8.29, 9.494], [3.717, 4.89, 7.748], [0.492, 8.458, 6.577], [6.455, 9.132, 12.278], [9.167, 5.377, 9.951], [6.266, 3.162, 10.679], [8.658, 5.929, 13.796], [3.557, 9.07, 23.601], [3.278, 4.15, 18.211], [1.481, 3.204, 18.69], [6.944, 9.081, 15.867], [1.808, 2.669, 23.171], [1.809, 7.918, 23.169], [6.927, 3.816, 14.053], [7.06, 6.629, 23.537], [5.389, 0.24, 17.832], [3.558, 5.254, 22.07], [5.309, 7.917, 23.169], [0.342, 8.203, 19.224], [8.819, 5.628, 17.918], [7.509, 3.422, 16.217], [7.189, 5.457, 19.916], [0.062, 0.004, 22.07], [8.744, 8.5, 17.994], [3.555, 7.846, 19.305], [0.056, 3.82, 23.594], [5.307, 9.384, 21.781], [1.936, 1.395, 19.447], [8.686, 1.458, 19.44], [5.201, 6.713, 19.297], [6.808, 9.216, 17.978], [7.279, 4.295, 18.161], [6.846, 7.909, 19.527], [0.059, 6.63, 23.537], [3.56, 1.38, 23.543], [1.809, 4.134, 21.779], [5.307, 1.273, 19.509], [0.075, 9.51, 17.669], [8.811, 9.388, 21.777], [1.811, 1.407, 21.589], [8.812, 6.659, 21.583], [8.808, 2.667, 23.164], [0.059, 9.072, 23.595], [10.465, 2.717, 13.429], [7.056, 3.818, 23.59], [5.305, 1.405, 21.583], [7.06, 1.378, 23.534], [8.815, 6.947, 19.41], [1.849, 6.938, 19.562], [5.308, 6.656, 21.586], [6.875, 2.624, 19.261], [5.307, 2.668, 23.164], [8.808, 4.137, 21.776], [8.814, 1.408, 21.581], [0.058, 5.253, 22.069], [1.811, 6.656, 21.586], [7.059, 0.002, 22.068], [0.026, 0.537, 19.828], [3.559, 3.821, 23.597], [9.157, 3.015, 18.211], [7.058, 5.254, 22.069], [3.559, 0.003, 22.075], [0.025, 5.646, 19.973], [3.467, 4.893, 16.236], [7.146, 0.11, 19.849], [3.485, 5.357, 19.919], [3.549, 0.219, 20.011], [1.811, 9.382, 21.777], [8.81, 7.92, 23.165], [1.628, 8.211, 13.509], [3.558, 6.629, 23.541], [0.059, 1.379, 23.541], [5.306, 4.135, 21.775], [3.11, 5.792, 12.737], [7.059, 9.07, 23.594], [8.905, 0.529, 17.612], [1.75, 0.254, 17.784], [1.188, 6.097, 15.07], [9.986, 9.494, 15.528], [5.342, 4.996, 18.101], [1.798, 5.744, 17.893], [5.123, 3.43, 14.703], [10.286, 2.381, 15.428], [0.796, 4.31, 12.573], [5.074, 8.46, 15.425], [0.432, 7.894, 14.875], [8.252, 9.724, 14.824], [8.807, 2.066, 16.35], [5.405, 7.84, 17.351], [3.724, 7.245, 14.989], [0.03, 4.507, 18.346], [7.758, 8.915, 13.261], [9.02, 4.325, 13.947], [7.941, 0.983, 15.079], [3.574, 0.537, 16.894], [3.837, 2.567, 19.266], [3.25, 7.599, 12.921], [2.55, 3.557, 14.2], [1.319, 8.132, 16.561], [4.118, 9.828, 15.547], [2.423, 6.5, 16.164]]}, "structure_after_r2SCAN": {"cell_angstrom": [10.5, 10.5, 29.0], "elements": "O O O O O O O O O Si O O Si Si O Si Si Si O O O O O O O Si O O O O O Si O O O O O O O O O O Si Si Si O Si O O O Si O O O Si Si O O Si Si Si O Si O Si Si O O Si O Si Si O Hf O O Hf Hf Hf O O Hf Hf O O O O Hf O O O O Hf Hf Hf Hf Hf O O O O Hf Hf O O O Hf O Hf O O O Hf Hf O O Hf O O Hf O Hf O O O Hf Hf O O O O O O Hf O O O O O O O O O O O O O O O Ti Ti Ti Ti O O Mg O O O Mg O Ti O O O Ti", "tags": "0110111011010100010100100010011100100001110011011111110100010000010011112111221212211112112211111122211222221222112122222212122111112212221211111111111111111111111111", "positions_angstrom": [[2.528, 2.356, 7.941], [3.141, 8.026, 11.069], [9.354, 0.193, 10.838], [9.384, 2.866, 5.669], [3.165, 3.283, 11.306], [3.846, 2.069, 16.239], [9.65, 7.025, 14.673], [5.701, 1.542, 8.327], [5.348, 1.853, 10.804], [1.822, 7.896, 10.119], [9.777, 0.232, 5.938], [0.884, 6.726, 10.775], [1.121, 2.605, 8.715], [4.215, 3.148, 15.092], [4.651, 5.591, 5.399], [5.046, 5.304, 8.553], [5.757, 1.38, 6.714], [9.877, 9.469, 9.927], [10.267, 6.33, 7.754], [8.761, 2.039, 12.694], [6.161, 8.542, 8.056], [0.676, 4.146, 8.559], [5.443, 8.405, 13.096], [8.3, 8.687, 6.387], [2.06, 7.514, 8.539], [2.782, 2.344, 6.323], [3.206, 0.942, 10.104], [6.246, 7.569, 5.613], [6.214, 5.723, 7.521], [9.209, 8.063, 10.385], [0.98, 9.297, 10.137], [9.762, 6.621, 10.865], [2.756, 3.814, 5.635], [6.211, 10.37, 6.24], [7.73, 2.248, 10.318], [10.495, 1.789, 7.874], [9.468, 9.701, 8.393], [2.093, 6.323, 6.23], [4.251, 1.66, 6.101], [4.913, 9.751, 9.732], [1.011, 2.193, 10.237], [6.558, 8.167, 10.794], [6.706, 8.83, 6.559], [8.045, 3.649, 6.255], [4.793, 0.868, 9.655], [6.62, 3.826, 12.031], [3.29, 5.213, 6.218], [7.387, 5.559, 14.19], [1.626, 1.44, 12.511], [4.846, 6.757, 9.381], [2.745, 4.231, 12.556], [5.69, 4.17, 9.535], [6.976, 0.087, 11.908], [9.217, 6.269, 12.305], [1.117, 7.121, 7.268], [8.173, 1.122, 11.423], [1.428, 1.684, 5.674], [7.371, 4.934, 5.427], [9.78, 4.975, 8.52], [2.343, 1.87, 11.116], [6.162, 5.963, 5.916], [6.855, 2.518, 6.278], [9.676, 9.382, 6.822], [8.59, 4.231, 7.695], [10.389, 1.69, 6.242], [5.561, 8.247, 9.505], [3.717, 4.89, 7.748], [0.492, 8.458, 6.577], [6.735, 8.972, 12.199], [9.212, 5.398, 9.955], [6.339, 3.122, 10.61], [8.951, 5.825, 13.812], [4.086, 8.493, 23.391], [3.783, 3.624, 17.948], [2.005, 2.685, 18.538], [7.408, 8.617, 15.718], [2.337, 2.092, 22.961], [2.337, 7.341, 22.958], [7.376, 3.558, 13.818], [7.588, 6.052, 23.327], [5.947, -0.278, 17.615], [4.086, 4.677, 21.86], [5.837, 7.34, 22.959], [0.832, 7.634, 19.11], [9.325, 5.102, 17.692], [8.012, 2.853, 16.009], [7.728, 4.878, 19.715], [0.59, -0.572, 21.86], [9.277, 7.967, 17.813], [4.061, 7.253, 19.13], [0.584, 3.243, 23.384], [5.835, 8.808, 21.571], [2.481, 0.871, 19.242], [9.183, 0.944, 19.245], [5.724, 6.15, 19.092], [7.353, 8.692, 17.827], [7.804, 3.748, 17.96], [7.378, 7.337, 19.341], [0.588, 6.053, 23.327], [4.088, 0.803, 23.333], [2.337, 3.557, 21.569], [5.835, 0.71, 19.297], [0.588, 9.068, 17.631], [9.339, 8.812, 21.567], [2.339, 0.83, 21.379], [9.34, 6.082, 21.373], [9.337, 2.09, 22.954], [0.588, 8.495, 23.385], [10.696, 2.64, 13.315], [7.584, 3.241, 23.38], [5.833, 0.828, 21.373], [7.588, 0.802, 23.324], [9.349, 6.395, 19.202], [2.346, 6.353, 19.351], [5.837, 6.08, 21.376], [7.39, 2.075, 19.074], [5.835, 2.091, 22.954], [9.336, 3.56, 21.566], [9.342, 0.832, 21.371], [0.586, 4.676, 21.859], [2.339, 6.079, 21.376], [7.587, -0.575, 21.858], [0.545, -0.06, 19.575], [4.087, 3.244, 23.387], [9.67, 2.495, 18.042], [7.586, 4.677, 21.859], [4.087, -0.574, 21.864], [0.546, 5.059, 19.763], [4.044, 4.487, 16.047], [7.663, -0.452, 19.657], [4.002, 4.76, 19.702], [4.084, -0.322, 19.818], [2.34, 8.805, 21.567], [9.338, 7.343, 22.955], [2.104, 8.1, 13.536], [4.086, 6.052, 23.331], [0.587, 0.802, 23.331], [5.834, 3.558, 21.564], [3.448, 5.691, 12.466], [7.587, 8.493, 23.384], [9.355, 0.008, 17.465], [2.289, -0.215, 17.587], [1.595, 5.764, 14.892], [10.609, 9.145, 15.533], [5.873, 4.434, 17.904], [2.276, 5.184, 17.662], [5.693, 2.921, 14.56], [10.738, 2.15, 15.251], [1.134, 4.217, 12.6], [5.534, 7.948, 15.343], [0.979, 7.61, 14.859], [8.8, 9.066, 14.697], [9.305, 1.547, 16.133], [5.916, 7.307, 17.198], [4.167, 6.802, 14.804], [0.547, 3.957, 18.105], [8.073, 8.645, 13.079], [9.427, 4.26, 13.961], [8.675, 0.358, 14.864], [4.094, 0.168, 16.678], [4.368, 1.932, 18.822], [3.639, 7.47, 12.76], [3.178, 3.4, 13.899], [1.894, 7.661, 16.524], [4.566, 9.299, 15.482], [2.896, 6.041, 15.976]]}, "run_times": ["melt and quench of 2 cells with the learned potential PET-MAD, 64 runs (166 atoms): 2,293 to 5,733 s each on 4 vCPUs (AMD EPYC, Intel Xeon).", "r²SCAN relaxation, 127 runs (166 atoms): 90 to 1,188 s each on 16 vCPUs (AMD EPYC, Intel Xeon).", "HSE06 single point, 4 runs (166 atoms): 429 to 590 s each on 16 vCPUs (AMD EPYC)."]}